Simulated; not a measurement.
{"formula": "LaNiIrGe2", "space_group": "I-4m2", "property": "Bader charges", "method": {"name": "r²SCAN, with Bader's analysis of the density", "program": "our DFT code", "known_error": "In our tests on over 100 crystals, our DFT code's and VASP's mean charges of an element differed by 0.01 e in the median, and by about 0.3 e at most, in perchlorates, where our DFT code's match a calculation with all the electrons."}, "notes": ["A Bader charge is not an oxidation state: in a salt it's usually smaller, and in an alloy it also counts how the atoms share the space.", "Our own script averages the atoms' charges, and gives any maximum of the density on a bond between two like atoms of a non-metal or metalloid to those atoms.", "Electrons between the atoms, as in an electride, count as an atom's unless the density has a maximum there.", "The values leave out spin–orbit coupling.", "The remaining notes are on the crystal's structure and ground state.", "r²SCAN can give a metal moments that are too large, or that the real one lacks, and can choose the wrong order."], "caution": "The crystal's structure or ground state is in some doubt; see the notes after the results.", "values": {"mean_charges_e": {"La": 1.55, "Ni": -0.08, "Ir": -1.07, "Ge": -0.2}, "mean_basin_volumes_Å3": {"La": 20.9, "Ni": 13.6, "Ir": 21.7, "Ge": 17.4}}, "structure": {"cell": {"a": 4.155, "c": 10.544}, "sites": [["La", "2a", 0, 0, 0], ["Ni", "2c", 0, 0.5, 0.25], ["Ir", "2d", 0, 0.5, 0.75], ["Ge", "4e", 0, 0, 0.3714]], "relaxed_in": "r²SCAN", "starting_structure": "a calculated one from the Alexandria database"}, "ground_state": {"method": "r²SCAN", "program": "our DFT code", "energy_above_hull_meV_per_atom": 83, "magnetic_order": "ferromagnetic"}, "notes_on_the_results": {"notes": ["The remaining notes are on the crystal's structure and ground state.", "The crystal lies 83 meV per atom above another structure of this formula, one built by analogy with a form of CeNiIrGe₂, in space group P4/nmm."]}, "run_times": {"this_property": ["Our DFT code, r²SCAN single point with Bader charges (5 atoms, 972 k-points, spin-polarised): 1.7 min on 4 vCPUs (Intel Xeon)."]}}